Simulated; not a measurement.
{"formula": "Gd6PuO12", "space_group": "R-3", "property": "Bader charges", "method": {"name": "r²SCAN+U (U = 1 eV on Pu), with Bader's analysis of the density", "program": "our DFT code", "known_error": "In our tests on over 100 crystals, our DFT code's and VASP's mean charges of an element differed by 0.01 e in the median, and by about 0.3 e at most, in perchlorates, where our DFT code's match a calculation with all the electrons."}, "notes": ["Sites are numbered by element in the order of the structure's list, and are given only where an element's atoms differ by 0.05 e or more.", "A Bader charge is not an oxidation state: in a salt it's usually smaller, and in an alloy it also counts how the atoms share the space.", "Our own script averages the atoms' charges, and gives any maximum of the density on a bond between two like atoms of a non-metal or metalloid to those atoms.", "The values leave out spin–orbit coupling.", "The remaining notes are on the crystal's structure and ground state.", "r²SCAN+U can choose the wrong magnetic order, or give one to a crystal that really has none."], "caution": "The crystal's structure or ground state is in some doubt; see the notes after the results.", "structure": {"cell": {"a": 10.038, "c": 9.528}, "sites": [["Gd", "18f", 0.041, 0.2533, 0.6429], ["Pu", "3a", 0, 0, 0], ["O", "18f", 0.0327, 0.2226, 0.4], ["O", "18f", 0.0401, 0.1948, 0.8891]], "relaxed_in": "r²SCAN+U (U = 1 eV on Pu)", "starting_structure": "a guess, made by putting other elements into another crystal's structure, and relaxing or resizing it with learned potentials"}, "values": {"mean_charges_e": {"Gd": 2.15, "Pu": 2.66, "O": -1.3}, "charges_of_unlike_sites_e": {"O1": -1.39, "O2": -1.21}, "mean_basin_volumes_Å3": {"Gd": 14.7, "Pu": 14.2, "O": 14.6}}, "ground_state": {"method": "r²SCAN+U", "program": "our DFT code", "energy_above_hull_meV_per_atom": 0, "magnetic_order": "antiferromagnetic"}, "notes_on_the_results": {"notes": ["The remaining notes are on the crystal's structure and ground state.", "The ground state's moments on plutonium are the spins alone, without the orbital moments that spin–orbit coupling brings. The real moments on plutonium, and their order, may be quite different, or they may vanish.", "An order of the f orbitals strains the crystal by up to 0.2% and shifts atoms by up to 0.02 Å, which is averaged out in the structure that is given."]}, "run_times": {"this_property": ["Our DFT code, r²SCAN+U single point with Bader charges (38 atoms, 84 k-points, spin-polarised): 4.4 min on 16 vCPUs (Intel Xeon)."]}}